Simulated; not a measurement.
{"formula": "TiGe2O6", "space_group": "C2/c", "property": "effective masses", "method": {"name": "r²SCAN without spin–orbit coupling or phonons, as the bare bands' conductivity masses, averaged over each edge's carriers at 300 K", "program": "The DFT code and BoltzTraP2 26.3.1"}, "notes": ["A carrier's mass is the harmonic mean over directions.", "The distance to the next band is the least at one k-point, among the states within 0.1 eV of the edge.", "Coordinates of k are in the reciprocal axes of the conventional cell.", "The remaining notes are on the crystal's structure and ground state.", "In a wide-gap oxide of Ti, V, Nb, Ta, Mo or W, the gap in r²SCAN is typically 0 to 15% below the measured edge of absorption, by our tests."], "caution": "Some of these results are doubtful; see the notes after them.", "structure": {"cell": {"a": 9.968, "b": 8.89, "c": 5.553, "beta": 109.84}, "sites": [["Ti", "4e", 0, 0.1019, 0.25], ["Ge", "8f", 0.2049, 0.4139, 0.257], ["O", "8f", 0.1076, 0.0681, 0.6252], ["O", "8f", 0.1345, 0.5232, 0.4442], ["O", "8f", 0.1418, 0.23, 0.2447]], "relaxed_in": "r²SCAN", "starting_structure": "a calculated one from the Materials Project"}, "values": {"electron_mass_mₑ": 3.1, "electron_masses_by_direction_mₑ": {"at 3° from c": 2.9, "along b": 3.1, "at 3° from the normal to the bc plane": 3.4}, "electron_density_of_states_mass_mₑ": 4.0, "effective_density_of_conduction_states_at_300_K_per_cm3": 2e+20, "conduction_bottom_at": "near k = (0, 0.62, 0)", "distance_to_the_next_conduction_band_eV": 0.03, "hole_mass_mₑ": 3.2, "hole_masses_by_direction_mₑ": {"along b": 2.0, "along c": 2.6, "normal to the bc plane": 22}, "hole_density_of_states_mass_mₑ": 4.3, "effective_density_of_valence_states_at_300_K_per_cm3": 2.2e+20, "valence_top_at": "zone-boundary point k = (1, 0, 0)", "distance_to_the_next_valence_band_eV": 0.07}, "ground_state": {"method": "r²SCAN", "program": "dft", "energy_above_hull_meV_per_atom": 51, "magnetic_order": "none"}, "notes_on_the_results": {"notes": ["The remaining notes are on the crystal's structure and ground state.", "The crystal's relaxation moved far from the starting structure."], "on_the_method": {"known_error": "We have no test on bands as narrow as its electrons' and holes', whose masses depend strongly on the functional, and whose real carriers often hop as small polarons."}}, "run_times": {"this_property": ["r²SCAN single point with band energies, 4 runs (18 atoms, 36 k-points): from 10 s (bands at 76 k-points) to 15 s (bands at 292 k-points) on 16 vCPUs, summing to 53 s.", "r²SCAN single point with band energies (18 atoms, 36 k-points, bands at 1 k-point): 14 s on 4 vCPUs (Intel Xeon).", "BoltzTraP2, band interpolation and Boltzmann transport (18 atoms, 10 bands, 332 irreducible k-points): 5 s on 4 vCPUs (Intel Xeon).", "Together these used 15 vCPU-minutes."]}}